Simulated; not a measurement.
{"formula": "CaMg2Au2Zn2", "space_group": "R-3m", "property": "electric field gradients and quadrupole couplings", "method": {"name": "r²SCAN", "program": "dft", "known_error": "These runs use's own PAW data, which differ from the ground state's."}, "notes": ["The gradients are for atoms at rest. Vzz is the tensor's principal value of largest size. A coupling is the size of eQVzz/h, for the isotope's tabulated quadrupole moment Q (Stone, IAEA, INDC(NDS)-0833, 2021).", "Spin–orbit coupling is left out, which can move the gradients at and beside Au. In our tests it moved some heavy elements' by next to nothing, and Bi's in Bi₂Se₃ by over half."], "caution": "Some of these results are doubtful; see the notes after them.", "values": {"sites": {"Ca": {"Vzz_1e21_V_per_m2": -0.72, "asymmetry": 0.0, "isotope": "43Ca", "quadrupole_coupling_size_MHz": 0.709, "highest_NQR_line_MHz": 0.152}, "Mg": {"Vzz_1e21_V_per_m2": 0.07, "asymmetry": 0.0, "isotope": "25Mg", "quadrupole_coupling_size_MHz": 0.332, "highest_NQR_line_MHz": 0.1}, "Au": {"Vzz_1e21_V_per_m2": 21.2, "asymmetry": 0.0, "Vzz_axis": "along c (towards a neighbouring Mg)", "isotope": "197Au", "quadrupole_coupling_size_MHz": 280, "highest_NQR_line_MHz": 140}, "Zn": {"Vzz_1e21_V_per_m2": 9.65, "asymmetry": 0.0, "isotope": "67Zn", "quadrupole_coupling_size_MHz": 28.5, "highest_NQR_line_MHz": 8.54}}}, "structure": {"cell": {"a": 4.488, "c": 24.463}, "sites": [["Ca", "3a", 0, 0, 0], ["Mg", "6c", 0, 0, 0.1329], ["Au", "6c", 0, 0, 0.2465], ["Zn", "6c", 0, 0, 0.4135]], "relaxed_in": "r²SCAN", "starting_structure": "a calculated one from the Alexandria database"}, "ground_state": {"method": "r²SCAN", "program": "dft", "energy_above_hull_meV_per_atom": 28, "magnetic_order": "none"}, "notes_on_the_results": {"notes": ["By Löwdin's projections in the DFT code, Au's d orbitals hold 9.78 electrons, and dxy + dx²−y² − (dxz + dyz)/2 − dz² is −0.02, with z along the axis of Vzz. These counts move charge from anions to cations, so they compare only between sites with like neighbours, and to about 0.03 electron. A positive imbalance makes Vzz more positive, but uneven p orbitals, which aren't counted, often outweigh it.", "The gradient at Au is less sure than the known error says. Those of linear gold(I) were 11 to 38% too small, and those of square-planar gold(III) up to 1.9 mm/s off, most of all where the measured one is near zero.", "At Ca, Mg and Zn, a coarser mesh of k-points may change the gradient by up to a quarter, or by 0.04 × 10²¹ V/m² where it is small."]}, "run_times": {"this_property": ["r²SCAN single point with electric field gradients (7 atoms, 2,916 k-points): 49 s on 4 vCPUs (Intel Xeon).", "r²SCAN single point with electric field gradients on a coarser k-mesh as a check (7 atoms, 1,372 k-points): 64 s on 4 vCPUs (Intel Xeon).", "r²SCAN single point (7 atoms, 722 k-points): 20 s on 4 vCPUs (AMD EPYC).", "Together these used 8.9 vCPU-minutes."]}}